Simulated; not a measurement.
{"formula": "NbCoNi4", "space_group": "F-43m", "property": "electric field gradients and quadrupole couplings", "method": {"name": "r²SCAN", "program": "our DFT code", "known_error": "In our tests on 74 crystals, none a known magnet or with a U, 83 quadrupole couplings lay typically 10% from the measured ones, but small ones can be far off, and in four salts with nearly degenerate d orbitals Fe's Mössbauer splittings were mostly 1.6 to 3 times too large."}, "notes": ["The gradients are for atoms at rest. Vzz is the tensor's principal value of largest size. A coupling is the size of eQVzz/h, for the isotope's tabulated quadrupole moment Q (Stone, IAEA, INDC(NDS)-0833, 2021).", "The gradient at Ni is less sure than the known error says. In our repeats of gradients over 0.3 × 10²¹ V/m² that passed our other checks, our DFT code's and VASP's sizes differed by over a quarter at 17 of 48 sites of Ni and 12 of 44 of Ir, against 4% of all others.", "The gradients are those of the magnetic state, whose order, uneven filling of the orbitals or slight distortion can give a site a gradient or an asymmetry that the structure's symmetry forbids. Where it makes a site's atoms differ, the largest is given. An NQR line leaves out the hyperfine field of that order, which would split it.", "The remaining notes are on the crystal's structure and ground state.", "r²SCAN puts the magnetic metals Cr, Fe and Co too low in energy beside many of their compounds, so one that has been made can seem unstable, most of all where that element is among its competing phases.", "r²SCAN can give a metal moments that are too large, or that the real one lacks, and can choose the wrong order."], "structure": {"cell": {"a": 6.559}, "sites": [["Nb", "4a", 0, 0, 0], ["Co", "4c", 0.25, 0.25, 0.25], ["Ni", "16e", 0.6242, 0.6242, 0.6242]], "relaxed_in": "r²SCAN", "starting_structure": "a calculated one from the Alexandria database"}, "values": {"sites": {"Nb": {"Vzz_1e21_V_per_m2": 0.0}, "Co": {"Vzz_1e21_V_per_m2": 0.0}, "Ni": {"Vzz_1e21_V_per_m2": -1.64, "asymmetry": 0.0, "Vzz_axis": "along ⟨111⟩", "isotope": "61Ni", "quadrupole_coupling_size_MHz": 6.43, "highest_NQR_line_MHz": 3.22}}}, "ground_state": {"method": "r²SCAN", "program": "our DFT code", "energy_above_hull_meV_per_atom": 46, "magnetic_order": "ferromagnetic"}, "notes_on_the_results": {"notes": ["Among the atoms of Ni, Vzz lies along 4 different directions.", "By Löwdin's projections, Ni's d orbitals hold 8.83 electrons, and dxy + dx²−y² − (dxz + dyz)/2 − dz² is +0.06, with z along the axis of Vzz. These counts move charge from anions to cations, so they compare only between sites with like neighbours, and to about 0.03 electron. A positive imbalance makes Vzz more positive, but uneven p orbitals, which aren't counted, often outweigh it."]}, "run_times": {"this_property": ["Our DFT code, r²SCAN single point with electric field gradients (6 atoms, 18×18×18 k-mesh, spin-polarised): 73 s on 16 vCPUs (Intel Xeon).", "Our DFT code, r²SCAN single point with electric field gradients (6 atoms, 14×14×14 k-mesh, spin-polarised): 2.2 min on 4 vCPUs (Intel Xeon).", "Our DFT code, r²SCAN single point (6 atoms, 11×11×11 k-mesh, spin-polarised): 47 s on 4 vCPUs (AMD EPYC).", "Together these used 32 vCPU-minutes."]}}